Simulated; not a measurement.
{"formula": "ZrTi2Ni2Pd2As4", "space_group": "Pm", "property": "orbital make-up of the electronic states", "method": {"name": "r²SCAN, with Löwdin's projections of the states", "program": "our DFT code", "known_error": "In our tests on 61 crystals, our DFT code and VASP agreed within 0.05 eV on a centre and 1 point on a share nine times in ten, but another choice of orbitals often changes a share by 10 to 60% of itself, and typically moves a centre by 0.1 eV, or by 0.3 for an early metal's d and 0.7 for a metal's p."}, "notes": ["Our DFT code projects the states on free atoms' orbitals, made orthogonal by Löwdin's method, and our own script averages over energy, so counts and shares are approximate.", "A shell's centre is the mean energy of the middle 80% of its filled states, over all its element's atoms, and its marks are the means around their 10% and 90% points. Its count includes its share of the bonds, so a formally empty shell has one too.", "Energies are from the Fermi level, and states are counted down to −12 eV, or −17 for Zr 4d, Ti 3d, As 4s and As 4p. A shell may have gaps between its marks, so its centre is a mean and needn't be a level. Weight in a distant band can pull a mark far out, and the centre too.", "Densities of states are of both spins, and are converged to about 5%, except beside narrow peaks and in dips. Those at the Fermi level are averaged over about 0.1 eV, so beside a steep edge they take in its tail.", "The rest of the states lies in shells that aren't named, such as most elements' outer s, or in no orbital, as between the atoms. Most metals' empty p shells aren't projected on, so their neighbours' counts and shares take in part of that weight."], "structure": {"cell": {"a": 6.324, "b": 3.785, "c": 7.435, "beta": 91.25}, "sites": [["Zr", "1a", 0, 0, 0], ["Ti", "1b", 0.0734, 0.5, 0.3795], ["Ti", "1b", 0.5664, 0.5, 0.4919], ["Ni", "1a", 0.3916, 0, 0.2499], ["Ni", "1a", 0.9053, 0, 0.6272], ["Pd", "1b", 0.1763, 0.5, 0.7498], ["Pd", "1b", 0.6845, 0.5, 0.1147], ["As", "1a", 0.2956, 0, 0.5545], ["As", "1a", 0.7842, 0, 0.3284], ["As", "1b", 0.2924, 0.5, 0.0823], ["As", "1b", 0.764, 0.5, 0.7852]], "relaxed_in": "r²SCAN", "starting_structure": "a calculated one from the Open Quantum Materials Database"}, "values": {"filled_shells": {"Zr 4d": {"electrons_per_atom": 3.0, "centre_eV": -3.12, "lower_mark_eV": -7.7, "upper_mark_eV": -0.8}, "Ti 3d": {"electrons_per_atom": 3.0, "centre_eV": -2.33, "lower_mark_eV": -6.3, "upper_mark_eV": -0.6}, "Ni 3d": {"electrons_per_atom": 8.9, "centre_eV": -2.22, "lower_mark_eV": -4.0, "upper_mark_eV": -0.9}, "Pd 4d": {"electrons_per_atom": 9.2, "centre_eV": -3.81, "lower_mark_eV": -5.6, "upper_mark_eV": -1.8}, "As 4s": {"electrons_per_atom": 1.6, "centre_eV": -12.22, "lower_mark_eV": -13.0, "upper_mark_eV": -8.1}, "As 4p": {"electrons_per_atom": 3.8, "centre_eV": -4.33, "lower_mark_eV": -6.5, "upper_mark_eV": -1.3}}, "states_at_the_fermi_level_per_eV_per_atom": 0.15, "mean_states_per_eV_per_atom_in_ranges_from_the_fermi_level": {"−1.5 to 0 eV": 0.63, "−0.3 to 0 eV": 0.13, "0 to 0.3 eV": 0.51, "0 to 1.5 eV": 0.7}, "shares_at_the_fermi_level_percent": {"Ti 3d": 43, "Ni 3d": 19, "As 4p": 15, "Zr 4d": 11, "Pd 4d": 8, "As 4s": 1, "the rest": 4}, "states_at_the_fermi_level_per_eV_per_atom_of_its_element": {"Zr 4d": 0.19, "Ti 3d": 0.36, "Ni 3d": 0.16, "Pd 4d": 0.067, "As 4s": 0.004, "As 4p": 0.062}}, "ground_state": {"method": "r²SCAN", "program": "our DFT code", "energy_above_hull_meV_per_atom": 16, "magnetic_order": "none"}, "notes_on_the_results": {"notes": ["Within 1.5 eV of the Fermi level the density of states, per eV and atom and averaged over about 0.1 eV, is highest (0.98) at −0.80 eV. Within 1.5 eV of the Fermi level it is lowest (0.12) at −0.10 eV."]}, "run_times": {"this_property": ["Our DFT code, r²SCAN single point with density of states (11 atoms, 270 k-points, 1,683-point k-mesh for the density of states): 89 s on 16 vCPUs (AMD EPYC)."]}}